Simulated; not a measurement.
{"formula": "Ba4Mn2O7", "space_group": "Cmce", "property": "altermagnetism and spin splitting", "method": {"name": "r²SCAN+U (U = 1.7 eV on Mn)", "program": "dft", "known_error": "Its classing of a given order agreed with a second analysis for all 137 antiferromagnets in our tests, so it is as sure as the calculated order and structure."}, "notes": ["The remaining notes are on the crystal's structure and ground state.", "In our tests on oxides, the gap in r²SCAN with a U missed measured ones by 0.5 eV on average, and was about as often too wide as too narrow.", "r²SCAN+U can choose the wrong magnetic order, or give one to a crystal that really has none."], "values": {"is_altermagnet": false, "largest_spin_moment_within_a_sphere_μB": 3.23, "best_other_order_less_best_altermagnet_meV_per_magnetic_atom": -86}, "structure": {"cell": {"a": 13.134, "b": 5.714, "c": 11.303}, "sites": [["Ba", "16g", 0.1457, 0.2384, 0.1271], ["Mn", "8f", 0, 0.2398, 0.8714], ["O", "4a", 0, 0, 0], ["O", "8f", 0, 0.0011, 0.2672], ["O", "16g", 0.148, 0.2354, 0.384]], "relaxed_in": "r²SCAN+U (U = 1.7 eV on Mn)", "starting_structure": "a guess, made by putting other elements into another crystal's structure, and relaxing or resizing it with learned potentials"}, "ground_state": {"method": "r²SCAN+U", "program": "dft", "energy_above_hull_meV_per_atom": 0, "magnetic_order": "antiferromagnetic"}, "notes_on_the_results": {"notes": ["In the calculated order, spins are parallel out to 3.96 Å, and opposed in all of the Mn–Mn pairs at 3.99 Å and in all at 4.16 Å. The real crystal's pattern can be another.", "It isn't an altermagnet, since an inversion takes one spin's atoms to the other's, which makes the two spins' bands the same at every k-point. Of the orders that were searched, the best altermagnet lies 86 meV per Mn higher. That compares the best order of each sort on the structure and k-points of the search's rougher runs, and so leaves out what each gains by relaxing."]}}